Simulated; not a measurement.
{"material": "amorphous BaO on GaN", "family": "amorphous insulators on GaN and silicon carbide", "design": {"channel": "GaN", "host": "Ba", "guest": null, "share": 0.5, "nitrogen": 0}, "what": "one cell of amorphous BaO", "formula": "Ba44O44", "method": "Quenched from the melt with the learned potential PET-MAD, which also gave the vibrations, and relaxed with its cell in r²SCAN (our DFT code). The gap with vibrations is from one snapshot, so its difference from the gap at rest is noisy. A gap is at Γ. It passes over one filled level for every 20 anions, and up to as many empty ones that are spread over fewer than ten atoms. Our DFT code is version 0.2.0, and VASP is version 6.6.1, in our patched build r10. PET-MAD gives forces in two ways, as the gradient of its energy and by a quicker direct prediction, which needn't agree with it. This cell was quenched with the gradient, and the glasses in the method's own check against measurements with the direct forces. The optical permittivity is from r²SCAN in VASP.", "check_against_measurements": {"summary": "Barriers for holes were compared with 18 photoemission values from three groups, mostly of simple oxides on GaN. A change of insulator within one group's values was 0.63 eV off, against 1.03 eV for predicting no change, but among the metal oxides alone it was hardly better than predicting no change. Barriers for electrons failed the same check (1.6 eV off, no better than no change), and oxynitrides, the interface's own dipole and the other properties are unchecked.", "properties": {"barrier for holes": {"bar": "missed, with an error in a change of 0.63 eV, where 0.5 was allowed and predicting no change gives 1.03", "least_change_taken_as_resolved": "0.65 eV"}}, "failed": {"barrier for electrons": "an error in a change of 1.63 eV, against a bar of 0.50 and 1.60 for predicting no change"}}, "known_limit": "Against 12 measured cases on GaN and SiC, ten of this method's conduction edges were within about 0.8 eV, as often high as low. MgO's was about 3 eV too low, and that of an oxide of Al and Ti 1.5 eV too high. So a change in the barrier for electrons between insulators was no better than predicting none.", "caveats": ["By our own rule, a cell is partly crystallised if its cations' strongest Bragg peak is over half a perfect crystal's. Glassy ones have 0.15 to 0.4 of it, and some lie between.", "The hybrid's gaps of these glasses can miss those of real films by about 2 eV either way. Silica's is 9.9 eV against a measured 8.9 (Afanas'ev and Stesmans, 2000), and MgO's barriers on GaN are 2.3 eV for holes and 0.1 for electrons, against a measured 1.2 and 2.8 (Supardan and colleagues, 2019)."], "quench_ps": 14.1, "partly_crystallised": false, "density_g_cm3": 5.07, "optical_permittivity_zz": 3.668, "gap_ev": {"r2scan": 1.937, "hse06": 2.733, "dielectric_dependent_pbe0": 3.608, "dielectric_dependent_pbe0_with_vibrations": 3.59}, "cations": {"Ba": {"anions_around": 4.545, "median_bond_angstrom": 2.623}}, "largest_force_left_ev_angstrom": 0.031, "structure_from_learned_potential": {"lattice_angstrom": [[13.024, 0.0, 0.0], [0.0, 13.024, 0.0], [0.0, 0.0, 13.024]], "sites_fractional": [["Ba", 0.8148, 0.5197, 0.3581], ["Ba", 0.6603, 0.182, 0.3032], ["Ba", 0.7543, 0.6929, 0.1323], ["O", 0.5271, 0.6814, 0.7554], ["Ba", 0.6802, 0.1308, 0.5577], ["Ba", 0.331, 0.7707, 0.1506], ["O", 0.2995, 0.284, 0.1418], ["O", 0.821, 0.3393, 0.9581], ["Ba", 0.5485, 0.7162, 0.3256], ["Ba", 0.1753, 0.4416, 0.711], ["Ba", 0.2424, 0.7162, 0.5037], ["Ba", 0.3278, 0.9922, 0.986], ["O", 0.546, 0.1724, 0.7164], ["O", 0.1894, 0.9597, 0.1295], ["Ba", 0.938, 0.1768, 0.338], ["Ba", 0.8067, 0.8971, 0.32], ["O", 0.3234, 0.3818, 0.4327], ["Ba", 0.7916, 0.1557, 0.0433], ["O", 0.1371, 0.5639, 0.5707], ["O", 0.6101, 0.442, 0.684], ["O", 0.765, 0.0428, 0.1982], ["Ba", 0.5648, 0.0092, 0.8274], ["Ba", 0.9942, 0.9223, 0.512], ["Ba", 0.5532, 0.7316, 0.9475], ["O", 0.9608, 0.1903, 0.1373], ["Ba", 0.4008, 0.0919, 0.6146], ["Ba", 0.6762, 0.4399, 0.0364], ["O", 0.5194, 0.9306, 0.5982], ["O", 0.6068, 0.9008, 0.3253], ["Ba", 0.4694, 0.3489, 0.5544], ["O", 0.9952, 0.512, 0.2938], ["Ba", 0.9405, 0.3871, 0.1436], ["Ba", 0.7, 0.6104, 0.7329], ["O", 0.1892, 0.8004, 0.6845], ["Ba", 0.8863, 0.3314, 0.5918], ["O", 0.7975, 0.9724, 0.5172], ["O", 0.2653, 0.0845, 0.442], ["Ba", 0.3558, 0.2232, 0.8396], ["O", 0.7839, 0.513, 0.1759], ["O", 0.0683, 0.3843, 0.0008], ["O", 0.356, 0.8047, 0.3482], ["O", 0.3142, 0.2921, 0.6734], ["Ba", 0.0502, 0.6873, 0.2371], ["Ba", 0.1356, 0.9772, 0.803], ["O", 0.7331, 0.6127, 0.9243], ["O", 0.8045, 0.1956, 0.7039], ["Ba", 0.3418, 0.2331, 0.3328], ["Ba", 0.6873, 0.8279, 0.5595], ["Ba", 0.9356, 0.5037, 0.8983], ["O", 0.4968, 0.369, 0.9231], ["Ba", 0.8664, 0.0174, 0.7267], ["Ba", 0.6058, 0.9489, 0.123], ["O", 0.6614, 0.2673, 0.1366], ["O", 0.9929, 0.3908, 0.7494], ["O", 0.9118, 0.7945, 0.1435], ["O", 0.7783, 0.2579, 0.4322], ["O", 0.9538, 0.9879, 0.9035], ["O", 0.0967, 0.7818, 0.4139], ["Ba", 0.4558, 0.9635, 0.4112], ["Ba", 0.4456, 0.504, 0.795], ["O", 0.6715, 0.8829, 0.9497], ["O", 0.362, 0.8108, 0.9355], ["Ba", 0.6645, 0.3022, 0.7993], ["Ba", 0.1873, 0.9464, 0.3251], ["Ba", 0.1893, 0.6959, 0.9126], ["Ba", 0.2392, 0.4555, 0.0475], ["O", 0.3607, 0.0138, 0.7893], ["Ba", 0.8541, 0.8022, 0.8961], ["O", 0.8251, 0.7924, 0.6947], ["O", 0.2012, 0.6413, 0.1097], ["O", 0.9986, 0.9997, 0.3404], ["Ba", 0.9961, 0.2437, 0.8734], ["O", 0.5083, 0.1803, 0.4428], ["Ba", 0.1377, 0.4493, 0.4167], ["O", 0.0384, 0.2909, 0.4739], ["O", 0.0064, 0.6762, 0.8476], ["Ba", 0.153, 0.1765, 0.0897], ["O", 0.264, 0.5279, 0.8619], ["Ba", 0.3836, 0.8213, 0.7296], ["O", 0.0435, 0.0505, 0.6567], ["Ba", 0.4815, 0.2525, 0.0729], ["O", 0.5376, 0.7434, 0.1431], ["O", 0.7427, 0.6966, 0.3526], ["Ba", 0.0196, 0.6962, 0.6622], ["O", 0.503, 0.0755, 0.0], ["Ba", 0.985, 0.9669, 0.1067], ["Ba", 0.1581, 0.1847, 0.5692], ["O", 0.1831, 0.1483, 0.9031]]}, "structure_after_r2scan": {"lattice_angstrom": [[12.998, 0.5, 0.292], [0.5, 13.319, -0.648], [0.292, -0.648, 12.821]], "sites_fractional": [["Ba", 0.8219, 0.5422, 0.3834], ["Ba", 0.6385, 0.2171, 0.3115], ["Ba", 0.7758, 0.7035, 0.1495], ["O", 0.5281, 0.6618, 0.7931], ["Ba", 0.6741, 0.1074, 0.5675], ["Ba", 0.3328, 0.7175, 0.1328], ["O", 0.2723, 0.3213, 0.1784], ["O", 0.8071, 0.3382, 0.9483], ["Ba", 0.5515, 0.6647, 0.2836], ["Ba", 0.171, 0.4901, 0.7307], ["Ba", 0.2521, 0.7215, 0.4947], ["Ba", 0.3343, 0.0068, 0.9889], ["O", 0.4773, 0.1775, 0.6456], ["O", 0.1957, 0.0362, 0.1463], ["Ba", 0.9228, 0.1833, 0.3261], ["Ba", 0.8245, 0.9253, 0.3113], ["O", 0.288, 0.3083, 0.4732], ["Ba", 0.7799, 0.1757, 0.0344], ["O", 0.1513, 0.572, 0.549], ["O", 0.7742, 0.4464, 0.7156], ["O", 0.7579, 0.0767, 0.2155], ["Ba", 0.5828, 0.002, 0.8201], ["Ba", 0.0277, 0.9714, 0.5084], ["Ba", 0.5651, 0.7455, 0.9804], ["O", 0.9487, 0.2031, 0.1239], ["Ba", 0.3932, 0.0173, 0.5961], ["Ba", 0.6472, 0.4603, 0.059], ["O", 0.5708, 0.9447, 0.5176], ["O", 0.606, 0.8225, 0.202], ["Ba", 0.4378, 0.3402, 0.5678], ["O", 0.9859, 0.5092, 0.2857], ["Ba", 0.9072, 0.3971, 0.1335], ["Ba", 0.7147, 0.629, 0.7497], ["O", 0.1907, 0.8101, 0.68], ["Ba", 0.8869, 0.3155, 0.5992], ["O", 0.8303, 0.9672, 0.532], ["O", 0.2499, 0.0439, 0.4514], ["Ba", 0.3825, 0.2296, 0.8254], ["O", 0.7324, 0.5343, 0.2232], ["O", 0.0455, 0.3982, 0.9964], ["O", 0.3757, 0.7758, 0.3275], ["O", 0.35, 0.3907, 0.7328], ["Ba", 0.0181, 0.704, 0.2773], ["Ba", 0.1522, 0.985, 0.7888], ["O", 0.7501, 0.6292, 0.9485], ["O", 0.724, 0.1246, 0.765], ["Ba", 0.3028, 0.1796, 0.3158], ["Ba", 0.7316, 0.8196, 0.5415], ["Ba", 0.9105, 0.4895, 0.8678], ["O", 0.508, 0.3526, 0.9311], ["Ba", 0.8721, 0.9945, 0.7424], ["Ba", 0.6134, 0.9951, 0.1157], ["O", 0.6499, 0.2897, 0.1429], ["O", 0.0418, 0.3518, 0.7208], ["O", 0.9186, 0.8205, 0.1355], ["O", 0.7631, 0.2352, 0.4617], ["O", 0.9939, 0.9433, 0.9001], ["O", 0.1034, 0.8007, 0.4257], ["Ba", 0.4862, 0.9306, 0.3447], ["Ba", 0.4295, 0.516, 0.8665], ["O", 0.6767, 0.895, 0.942], ["O", 0.3551, 0.8148, 0.9728], ["Ba", 0.6763, 0.3118, 0.8086], ["Ba", 0.1958, 0.9292, 0.3026], ["Ba", 0.1286, 0.7246, 0.9532], ["Ba", 0.1935, 0.4797, 0.0711], ["O", 0.3862, 0.9655, 0.78], ["Ba", 0.8592, 0.8016, 0.9119], ["O", 0.8287, 0.791, 0.7052], ["O", 0.1554, 0.6646, 0.1361], ["O", 0.9977, 0.0017, 0.3201], ["Ba", 0.0234, 0.2401, 0.8583], ["O", 0.4856, 0.1069, 0.2698], ["Ba", 0.1401, 0.4317, 0.399], ["O", 0.0336, 0.2885, 0.4523], ["O", 0.0104, 0.645, 0.8257], ["Ba", 0.1465, 0.2139, 0.0886], ["O", 0.2485, 0.5743, 0.9103], ["Ba", 0.3648, 0.7783, 0.7777], ["O", 0.0319, 0.0916, 0.6869], ["Ba", 0.4648, 0.2646, 0.0932], ["O", 0.5038, 0.6082, 0.1073], ["O", 0.8065, 0.7247, 0.3651], ["Ba", 0.0248, 0.7161, 0.6508], ["O", 0.501, 0.097, 0.9827], ["Ba", 0.0015, 0.9896, 0.102], ["Ba", 0.1554, 0.2169, 0.5761], ["O", 0.2085, 0.1559, 0.8992]]}, "run_times": ["r²SCAN and HSE06 on the channel's crystal in our DFT code (4 atoms): 11 s on 16 vCPUs (Intel Xeon).", "melt and quench of the insulator on the channel with PET-MAD, 10 runs (271 atoms): 579 to 2,046 s each on 16 vCPUs (AMD EPYC, Intel Xeon).", "r²SCAN relaxation of the stack in our DFT code, 10 runs (361 atoms): 545 to 1,443 s each on 16 vCPUs (AMD EPYC, Intel Xeon).", "melt, quench and vibrations of the glass with PET-MAD, on its energy's gradient, 6 runs (88 atoms): 2,094 to 2,319 s each on 4 vCPUs (AMD EPYC).", "r²SCAN relaxation of the glass in our DFT code, 6 runs (88 atoms): 248 to 737 s each on 16 vCPUs (AMD EPYC).", "levels of the glass in our DFT code, once with HSE06 and twice with dielectric-dependent PBE0, 6 runs (88 atoms): 301 to 802 s each on 16 vCPUs (AMD EPYC, Intel Xeon)."]}